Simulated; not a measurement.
{"formula": "Fe4(P4O13)(PO4)(P2O7)", "space_group": "P-1", "property": "relaxed structure and formation energy", "method": {"name": "r²SCAN+U (U = 2.5 eV on Fe)", "program": "dft", "known_error": "On oxides and halides with a U in our tests, it missed measured formation enthalpies by 0.03 eV per atom and volumes by 1% on average. Its competing phases and elements may have used any of our builds. Put on one zero, their energies agreed within 0.13 meV per atom in nine of ten, but about one magnetic run in fifty ended in another state."}, "notes": ["A learned potential took the relaxation's first steps, and DFT finished it. No distortion of lower symmetry was looked for, except any that an order of spins or orbitals brings, so the crystal may be unstable against one.", "The hull is built from a list of measured and predicted phases of these elements, in the same method. Most of those were relaxed by a learned potential and then loosely by DFT, which in a few left the potential's cell as it was.", "The energies of the metals with a U, and of O₂, F₂ and Cl₂, each have a shift that is fitted to measured formation enthalpies.", "A label such as Fe1 counts that element's sites, in the structure's order.", "The formation energy is relative to Fe's fitted energy, black P (measured enthalpies usually start from red P or else from white P, which lies higher) and O₂'s fitted energy.", "Our list of phases has no other structure of this formula, so none was compared.", "The relaxed crystal is itself among the listed phases, one from the Materials Project.", "In our tests on oxides, the gap in r²SCAN with a U missed measured ones by 0.5 eV on average, and was about as often too wide as too narrow.", "r²SCAN+U can choose the wrong magnetic order, or give one to a crystal that really has none."], "caution": "Some of these results are doubtful; see the notes after them.", "structure": {"cell": {"a": 10.224, "b": 10.208, "c": 10.637, "alpha": 108.47, "beta": 111.65, "gamma": 104.99}, "sites": [["Fe", "2i", -0.0009, 0.4046, 0.2373], ["Fe", "2i", 0.0138, 0.168, 0.3864], ["Fe", "2i", 0.4861, 0.3268, 0.9124], ["Fe", "2i", 0.5011, 0.1206, 0.4234], ["P", "2i", 0.2284, 0.6772, 0.615], ["P", "2i", 0.2426, 0.4653, 0.7416], ["P", "2i", 0.249, 0.1083, 0.9751], ["P", "2i", 0.2522, 0.0376, 0.5484], ["P", "2i", 0.2652, 0.2755, 0.2653], ["P", "2i", 0.3041, 0.5584, 0.2373], ["P", "2i", 0.3096, 0.8768, 0.0656], ["O", "2i", 0.1121, 0.0005, 0.8219], ["O", "2i", 0.118, 0.7152, 0.6742], ["O", "2i", 0.1289, 0.4843, 0.1634], ["O", "2i", 0.1326, 0.4946, 0.7984], ["O", "2i", 0.133, 0.2808, 0.2976], ["O", "2i", 0.1377, 0.7776, 0.9614], ["O", "2i", 0.1358, 0.8997, 0.5399], ["O", "2i", 0.1402, 0.5617, 0.4509], ["O", "2i", 0.1464, 0.0617, 0.4219], ["O", "2i", 0.165, 0.3245, 0.5924], ["O", "2i", 0.183, 0.1567, 0.0897], ["O", "2i", 0.3148, 0.6065, 0.7146], ["O", "2i", 0.338, 0.1722, 0.705], ["O", "2i", 0.3517, 0.9365, 0.2314], ["O", "2i", 0.3495, 0.0255, 0.0362], ["O", "2i", 0.3531, 0.253, 0.9924], ["O", "2i", 0.3565, 0.5738, 0.1264], ["O", "2i", 0.36, 0.4362, 0.2857], ["O", "2i", 0.3602, 0.8205, 0.6557], ["O", "2i", 0.3739, 1.0007, 0.5083], ["O", "2i", 0.3815, 0.7047, 0.3817], ["O", "2i", 0.3752, 0.2318, 0.3605], ["O", "2i", 0.3846, 0.4746, 0.8692], ["O", "2i", 0.4132, 0.8051, 0.0335]], "relaxed_in": "r²SCAN+U (U = 2.5 eV on Fe)", "before_relaxation": {"source": "a calculated one from the Materials Project", "space_group": "P-1", "cell": {"a": 10.286, "b": 10.362, "c": 10.772, "alpha": 108.75, "beta": 111.51, "gamma": 104.94}, "sites": [["Fe", "2i", 0.0004, 0.4011, 0.2399], ["Fe", "2i", 0.0114, 0.1635, 0.3848], ["Fe", "2i", 0.4876, 0.3259, 0.9125], ["Fe", "2i", 0.4993, 0.119, 0.4228], ["P", "2i", 0.2292, 0.6768, 0.6155], ["P", "2i", 0.2403, 0.4654, 0.7417], ["P", "2i", 0.2489, 0.1078, 0.9762], ["P", "2i", 0.2509, 0.0396, 0.5492], ["P", "2i", 0.2701, 0.2801, 0.2706], ["P", "2i", 0.3046, 0.5594, 0.2393], ["P", "2i", 0.307, 0.8779, 0.0669], ["O", "2i", 0.1072, 0.0013, 0.8263], ["O", "2i", 0.1194, 0.7168, 0.6751], ["O", "2i", 0.1294, 0.4851, 0.1656], ["O", "2i", 0.1304, 0.4961, 0.7984], ["O", "2i", 0.1354, 0.2825, 0.3004], ["O", "2i", 0.1359, 0.7769, 0.9602], ["O", "2i", 0.1374, 0.911, 0.5511], ["O", "2i", 0.1387, 0.5612, 0.4517], ["O", "2i", 0.1533, 0.0684, 0.423], ["O", "2i", 0.1601, 0.3243, 0.5933], ["O", "2i", 0.1894, 0.1616, 0.0954], ["O", "2i", 0.3136, 0.6044, 0.7138], ["O", "2i", 0.3399, 0.1775, 0.7045], ["O", "2i", 0.3433, 0.9426, 0.2303], ["O", "2i", 0.348, 0.023, 0.033], ["O", "2i", 0.3529, 0.2487, 0.9887], ["O", "2i", 0.358, 0.5716, 0.1285], ["O", "2i", 0.3628, 0.441, 0.2911], ["O", "2i", 0.3628, 0.8161, 0.6552], ["O", "2i", 0.3735, 0.9998, 0.5107], ["O", "2i", 0.3803, 0.7081, 0.3795], ["O", "2i", 0.3825, 0.2411, 0.3676], ["O", "2i", 0.3825, 0.4754, 0.8696], ["O", "2i", 0.4127, 0.8066, 0.0399]]}}, "values": {"formation_energy_eV_per_atom": -2.196, "energy_above_hull_meV_per_atom": 29, "band_gap_eV": 0.07, "gap_is_direct": true, "least_direct_gap_eV": 0.07, "density_g_per_cm3": 3.09, "volume_Å3_per_atom": 12.65, "magnetic_order": "ferrimagnetic", "kind_of_order_is_decided_in_this_method": false, "net_moment_μB_per_formula_unit": 5.0, "dimensions_of_bonding": 3, "is_polar": false, "nearest_neighbours_Å": {"P–O": 1.48, "Fe–O": 1.9}, "neighbours": {"Fe1, Fe2, Fe3 and Fe4": "6 O at 1.90 to 2.18 Å [FeO₆ octahedron, uneven bonds, angles 77 to 105°]", "P1, P2, P3, P4, P5, P6 and P7": "4 O at 1.48 to 1.65 Å", "O1, O3, O4, O6, O7, O8, O9, O10, O13, O14, O16, O17, O19, O21, O22 and O24": "1 P at 1.48 to 1.54 Å and 1 Fe at 1.90 to 2.03 Å (P–O–Fe 130 to 172°)", "O2, O5, O20 and O23": "1 P at 1.52 to 1.55 Å and 2 Fe at 2.08 to 2.18 Å", "O11, O12, O15 and O18": "2 P at 1.57 to 1.65 Å (130 to 133° apart)"}, "shortest_distances_of_other_pairs_Å": {"Fe–Fe": 3.29}, "lowest_mixture_of_other_formulas": [{"formula": "Fe4(P2O7)3", "space_group": "P2_1/c", "share_of_atoms": 0.738, "formation_energy_eV_per_atom": -2.243, "structure_is_from": "the Materials Project"}, {"formula": "FeP3O9", "space_group": "Cc", "share_of_atoms": 0.248, "formation_energy_eV_per_atom": -2.302, "structure_is_from": "the Materials Project"}, {"formula": "O2", "share_of_atoms": 0.014}], "energy_above_that_mixture_meV_per_atom": 29}, "notes_on_the_results": {"notes": ["Through its 6 O, each Fe shares an edge with 1 Fe, and corners with 6 P. Through its 4 O, each P shares corners with 2 to 5 Fe and 0 to 2 P (P–O–P 130 to 133°).", "The magnetic order is undecided, since the lowest states are too close to rank with confidence.", "In its magnetic order, a distortion shifts atoms by up to 0.10 Å, which is averaged out in the structure that is given. Before that averaging, half of Fe2 has 6 O at 1.90 to 2.14 Å and half has 6 O at 1.92 to 2.18 Å; half of Fe3 has 6 O at 1.93 to 2.15 Å and half has 6 O at 1.92 to 2.15 Å; half of Fe1 has 6 O at 1.90 to 2.18 Å and half has 6 O at 1.90 to 2.15 Å.", "Occupations of the d shells' natural orbitals, out of 1 for each spin, with U = 2.5 eV on Fe: Fe1, majority 1.00, 0.99 × 3, 0.98 and minority 0.21 × 2, 0.10 × 2, 0.09; Fe2, majority 0.99 × 5 and minority 0.21, 0.19, 0.11, 0.10, 0.08; Fe3, majority 1.00, 0.99 × 4 and minority 0.22, 0.19, 0.10, 0.09, 0.08; Fe4, majority 0.99 × 5 and minority 0.22, 0.19, 0.11, 0.10, 0.07.", "The electrons with a U may settle in several states, and this is the lowest that a search found in this cell.", "The band gap is direct, at a point near k = (−0.13, 0.37, 0.21). Both edges of the gap belong to the minority spin. The valence bands are as high at the zone-boundary point k = (0, 0.5, 0), to within 0.01 eV. The conduction bands are as low at a point near k = (−0.24, 0.24, 0.29), to within 0.01 eV. Here k is in the reciprocal axes of the conventional cell."]}, "run_times": {"relaxation_and_ground_state": ["The learned potential PET-OMat, first guess at the structure, which DFT may not use (70 atoms): 28 s on 4 vCPUs (AMD EPYC).", "r²SCAN+U single point, 12 runs (spin-polarised): from 30 s (70 atoms, 18 k-points) to 5.5 min (70 atoms, 128 k-points) on 16 vCPUs (AMD EPYC), summing to 27 min.", "r²SCAN+U search for the lowest filling of the orbitals (70 atoms, 8 k-points, spin-polarised, light settings): 43 s on one H100 GPU.", "r²SCAN+U search for the lowest filling of the orbitals, 2 runs (70 atoms, 8 k-points, spin-polarised, light settings): 56 s to 13 min each on 16 vCPUs.", "r²SCAN+U relaxation, 2 runs (70 atoms, 48 k-points, spin-polarised): 3.5 min (7 steps) and 6.2 min (9 steps) on 16 vCPUs.", "r²SCAN+U single point, 61 runs: from 17 s (70 atoms, 8 k-points, spin-polarised, light settings) to 9.1 min (70 atoms, 128 k-points, spin-polarised) on 16 vCPUs, summing to 1.9 h.", "r²SCAN+U relaxation, 5 runs (spin-polarised): from 5.2 min (140 atoms, 24 k-points, 11 steps) to 23 min (140 atoms, 32 k-points, 7 steps) on 16 vCPUs, summing to 50 min.", "r²SCAN+U single point with band energies, 2 runs (70 atoms, 128 k-points, spin-polarised): 4.6 min (bands at 40 k-points) and 22 min (bands at 197 k-points) on 16 vCPUs.", "Together these used 64 vCPU-hours and 43 s of an H100."]}}